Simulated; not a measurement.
{"formula": "ZnMnF4", "space_group": "Cc", "property": "effective masses", "method": {"name": "r²SCAN+U without spin–orbit coupling or phonons, as the bare bands' conductivity masses, averaged over each edge's carriers at 300 K", "program": "The DFT code and BoltzTraP2 26.3.1"}, "notes": ["A carrier's mass is the harmonic mean over directions.", "The distance to the next band is the least at one k-point, among the states within 0.1 eV of the edge.", "The moments are held in their order, which a real crystal may have lost at 300 K. Another order, even of nearly the same energy, can halve or double a heavy mass.", "Values are capped at 50 mₑ. A heavier mass is only rough, and the interpolation's noise can make it far too light.", "These masses can depend strongly on the U, and with the same U two codes differed by a quarter in one of our tests. Real carriers in such a crystal may hop as small polarons, which are left out.", "Coordinates of k are in the reciprocal axes of the conventional cell.", "The remaining notes are on the crystal's structure and ground state.", "In our tests on five chlorides and bromides, the gap in r²SCAN with a U was up to 1.5 eV too narrow. We have tested no fluoride, whose gap may be several eV too narrow.", "r²SCAN+U can choose the wrong magnetic order, or give one to a crystal that really has none."], "caution": "Some of these results are doubtful; see the notes after them.", "structure": {"cell": {"a": 11.104, "b": 5.285, "c": 5.126, "beta": 112.26}, "sites": [["Zn", "4a", 0, 0.2049, 0], ["Mn", "4a", 0.2447, 0.2375, 0.7686], ["F", "4a", 0.12, 0.0572, 0.3917], ["F", "4a", 0.1421, 0.4306, 0.9992], ["F", "4a", 0.3678, 0.0923, 0.5631], ["F", "4a", 0.3992, 0.405, 0.0909]], "relaxed_in": "r²SCAN+U (U = 1.7 eV on Mn)", "starting_structure": "a calculated one from the Materials Project"}, "values": {"electron_mass_mₑ": 0.49, "electron_masses_by_direction_mₑ": {"at 5° from a": 0.47, "along b": 0.49, "at 5° from the normal to the ab plane": 0.5}, "electron_density_of_states_mass_mₑ": 0.48, "effective_density_of_conduction_states_at_300_K_per_cm3": 8.4e+18, "conduction_bottom_at": "Γ", "distance_to_the_next_conduction_band_of_its_spin_eV": 2.29, "hole_mass_mₑ": 6.0, "hole_masses_by_direction_mₑ": {"at 24° from [101]": 2.5, "along b": 12, "at 18° from [10−1]": "over 50"}, "hole_density_of_states_mass_mₑ": 15, "effective_density_of_valence_states_at_300_K_per_cm3": 1.4e+21, "valence_top_at": "zone-boundary point k = (1, 0, 0)", "distance_to_the_next_valence_band_of_its_spin_eV": 0.38}, "ground_state": {"method": "r²SCAN+U", "program": "dft", "energy_above_hull_meV_per_atom": 49, "magnetic_order": "antiferromagnetic"}, "notes_on_the_results": {"notes": ["Holes, whose edge lies at the zone-boundary point k = (1, 0, 0): 2.49 mₑ at 24° from [101], 11.7 along b and 61 at 18° from [10−1], with a harmonic mean of 5.96. Their density-of-states mass, with all bands and valleys, is 14.7 mₑ. At the edge's own wavevector, the next band of its spin lies 0.59 eV lower. Among the states within 0.1 eV of the edge, that vertical distance falls to about 0.38 eV.", "The remaining notes are on the crystal's structure and ground state.", "The crystal's relaxation began in space group P1 with 12 atoms in the primitive cell, and ended within 0.03 Å of the higher symmetry of space group Cc.", "Another structure of this formula, one from Alexandria in space group P2_1/c, lies 46 meV per atom below the crystal."], "on_the_method": {"known_error": "We have no test on magnets or on bands as narrow as its holes', whose masses depend strongly on the functional and the U, and whose real carriers often hop as small polarons."}}, "run_times": {"this_property": ["r²SCAN+U single point with band energies, 6 runs (12 atoms, 288 k-points, spin-polarised): from 13 s (bands at 1 k-point) to 53 s (bands at 320 k-points) on 16 vCPUs, summing to 3.4 min.", "BoltzTraP2, band interpolation and Boltzmann transport (12 atoms, 6 bands, 705 irreducible k-points): 17 s on 4 vCPUs (AMD EPYC).", "Together these used 55 vCPU-minutes."]}}